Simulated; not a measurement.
{"material": "amorphous Ta₈₁Bi₁₂Zr₇ oxide", "family": "optical oxide films and glasses", "design": {"base": "Ta", "second": "Bi", "second_percent": 12, "third": "Zr", "third_percent": 7, "fourth": null, "fourth_percent": 0}, "nominal_atomic_percent": {"Bi": 3.59, "O": 70.1, "Ta": 24.22, "Zr": 2.09}, "method": "One cell of this glass, which learned potentials quenched from the melt and DFT then relaxed. One cell's values scatter about the glass's. Springs kept the hot anions from pairing. So fast a quench leaves more disorder than a real glass has, and the composition may really crystallise or unmix. VASP then calculated the cells in r²SCAN+rVV10 at one k-point, without spin. A cell counts as relaxed if no force is over 0.15 eV/Å. A learned potential proposes how the ions follow a strain or a field, and directions in which it slides are pinned. That can leave one cell's modulus a fifth too high. The moduli are Voigt's averages, an upper bound. Neighbours are counted within 1.32 times the cation's usual distance to its three nearest anions, and their means are over the cations. The mean bond length averages each kind of bond's median. The formation energy is from the elements' crystals and molecules, whose runs had their own cutoff and k-meshes, with no correction. The electrons' responses are plain r²SCAN's. The spectrum is of independent electrons on a finer mesh, with the empty bands raised by HSE06's shift. Tauc's line is fitted where α is 30,000 to 200,000 per cm, and no gap is given where it ends well below the cells' lowest transitions. The index is at 633 nm, from ε∞ in a finite field, with that spectrum's dispersion.", "check_against_measurements": {"summary": "Against measurements on dense films and bulk glasses of oxides and oxynitrides, this method's mean error, and its root-mean-square error in a change, were: density 1% low and 5% (45 cases); Young's modulus 18% low and 21% (29 cases); index 1% high and 3% (34 cases); dielectric constant κ 3% low and 37% (76 cases); Tauc gap 13% low and 23% (31 cases, and 1 with no value). Over amorphous materials of all sorts, they were 1% high and 2% for 50 bond lengths, and 1% high and 13% for 53 coordination numbers. No formation energy or thermal conductivity was compared.", "properties": {"density": {"bar": "met", "least_change_taken_as_resolved": "12%"}, "Young's modulus": {"bar": "missed, with an error in a change of 21% (23% among films), against a bar of 11% and 64% for predicting no change", "least_change_taken_as_resolved": "26%"}, "refractive index": {"bar": "missed, with an error in a change of 4.1% among films, against a bar of 3.5% and 19% for predicting no change", "least_change_taken_as_resolved": "7%"}, "dielectric constant κ": {"bar": "missed, with an error in a change of 37% (45% among films), against a bar of 15% and 90% for predicting no change", "least_change_taken_as_resolved": "57%"}, "Tauc gap": {"bar": "missed, with an error in a change of 23%, against a bar of 9% and 39% for predicting no change", "least_change_taken_as_resolved": "26%"}, "mean bond length": {"bar": "missed, with an error in a change of 2.7% among films, against a bar of 2% and 22% for predicting no change", "least_change_taken_as_resolved": "4%"}, "mean coordination number": {"bar": "missed, with an error in a change of 13% (15% among films), against a bar of 10% and 69% for predicting no change", "least_change_taken_as_resolved": "17%"}}}, "atoms_in_the_cell": {"Bi": 4, "O": 70, "Ta": 24, "Zr": 2}, "density_g_per_cm3": 7.595, "youngs_modulus_gpa": 73.902, "mean_coordination": 5.7, "mean_bond_length_angstrom": 2.017, "formation_energy_ev_per_atom": -2.87, "static_dielectric_constant": 19.339, "refractive_index": 2.119, "tauc_gap_ev": 4.467, "bulk_modulus_gpa": 60.686, "shear_modulus_gpa": 28.489, "electronic_dielectric_constant": 4.299, "hse06_gap_between_levels_at_gamma_ev": 4.086, "failures": [], "structure_from_the_learned_potential": {"cubic_cell_side_angstrom": 11.304, "positions_angstrom": {"Bi": [[4.807, 6.69, 1.498], [2.145, 3.009, 1.5], [5.341, 9.64, 4.053], [4.805, 3.327, 8.543]], "O": [[6.017, 2.777, 10.397], [8.335, 2.954, 4.039], [8.981, 9.155, 6.941], [5.462, 7.691, 7.267], [9.275, 7.537, 3.455], [3.276, 2.428, 3.324], [7.278, 8.217, 4.741], [0.588, 3.584, 5.227], [1.316, 9.914, 8.503], [2.023, 4.825, 2.766], [3.412, 4.155, 9.837], [6.965, 4.446, 8.982], [9.062, 5.074, 10.147], [2.991, 6.078, 0.435], [6.587, 1.981, 2.002], [6.06, 11.242, 10.9], [7.845, 7.341, 8.634], [10.978, 1.521, 6.736], [7.086, 8.197, 1.832], [5.471, 4.423, 1.609], [10.476, 1.509, 4.188], [8.275, 1.403, 10.786], [4.056, 10.011, 7.838], [7.991, 9.514, 10.703], [2.687, 8.381, 6.127], [10.01, 5.425, 7.86], [1.182, 1.223, 2.355], [10.759, 8.29, 10.032], [8.341, 0.937, 5.977], [8.109, 3.728, 0.767], [11.281, 10.234, 6.256], [4.15, 0.194, 4.479], [0.883, 3.688, 8.084], [9.562, 5.104, 4.88], [4.183, 8.656, 0.62], [7.001, 10.481, 3.167], [1.893, 1.32, 8.167], [1.597, 8.23, 1.424], [9.178, 7.067, 0.386], [3.326, 7.289, 3.135], [6.808, 9.882, 8.376], [5.671, 1.456, 6.234], [6.123, 6.768, 10.893], [3.123, 7.876, 9.505], [2.052, 1.18, 5.295], [7.031, 1.045, 8.428], [3.369, 6.002, 7.9], [9.557, 10.844, 8.945], [1.264, 10.033, 4.069], [6.549, 5.359, 3.969], [3.0, 10.95, 10.592], [9.524, 10.235, 4.27], [5.78, 2.974, 4.318], [10.755, 3.928, 2.46], [9.511, 2.911, 9.034], [0.72, 7.257, 4.21], [0.903, 5.825, 9.669], [4.4, 1.048, 8.559], [0.745, 10.013, 0.247], [3.265, 10.649, 2.248], [6.155, 10.065, 6.032], [11.121, 3.936, 11.115], [7.641, 3.858, 6.659], [0.018, 6.552, 1.39], [9.7, 9.418, 1.589], [3.318, 3.059, 6.358], [3.862, 1.777, 0.727], [7.79, 6.496, 6.334], [8.386, 5.294, 2.501], [0.087, 7.803, 6.934]], "Ta": [[7.298, 8.475, 6.833], [8.021, 3.271, 10.226], [3.696, 7.828, 7.688], [7.904, 11.159, 9.749], [1.674, 6.616, 2.668], [7.528, 7.845, 0.061], [8.185, 5.614, 8.03], [1.3, 2.473, 6.691], [2.71, 11.09, 8.779], [2.716, 9.715, 0.735], [6.9, 3.884, 2.548], [10.851, 4.308, 9.27], [8.156, 6.268, 4.324], [10.35, 3.5, 4.159], [5.702, 11.262, 7.582], [10.069, 0.3, 5.531], [0.927, 8.614, 5.512], [8.496, 9.251, 3.066], [5.636, 1.509, 0.46], [7.288, 2.484, 5.57], [2.163, 0.27, 3.581], [11.029, 8.457, 0.571], [4.124, 2.099, 4.926], [2.702, 5.942, 9.865]], "Zr": [[10.687, 9.261, 8.266], [9.828, 5.147, 0.937]]}}, "structure_relaxed_by_dft": {"cubic_cell_side_angstrom": 11.232, "positions_angstrom": {"Bi": [[4.955, 6.719, 1.51], [2.135, 2.997, 1.415], [5.135, 9.531, 3.999], [4.685, 3.378, 8.552]], "O": [[5.948, 2.746, 10.352], [8.29, 2.963, 4.032], [8.91, 9.055, 6.898], [5.46, 7.651, 7.303], [9.187, 7.53, 3.399], [3.198, 2.364, 3.307], [7.15, 8.162, 4.663], [0.589, 3.585, 5.231], [1.374, 9.796, 8.341], [2.119, 4.754, 2.757], [3.336, 4.141, 9.979], [6.883, 4.419, 8.939], [8.973, 5.035, 10.09], [2.912, 6.17, 0.588], [6.585, 1.952, 2.05], [6.005, 11.124, 10.796], [7.809, 7.252, 8.794], [10.84, 1.493, 6.676], [7.122, 8.046, 1.558], [5.437, 4.416, 1.596], [10.438, 1.503, 4.119], [8.177, 1.374, 10.787], [4.068, 9.943, 7.824], [7.936, 9.41, 10.601], [2.722, 8.261, 6.084], [9.976, 5.41, 7.823], [1.189, 1.148, 2.226], [10.653, 8.193, 9.903], [8.257, 0.94, 5.936], [8.059, 3.703, 0.779], [11.15, 10.123, 6.124], [4.096, 0.194, 4.539], [0.919, 3.702, 8.05], [9.523, 5.111, 4.899], [4.173, 8.625, 0.613], [6.761, 10.3, 2.951], [1.798, 1.32, 8.213], [1.533, 8.338, 1.593], [9.189, 7.001, 0.37], [3.4, 7.288, 3.16], [6.781, 9.834, 8.297], [5.612, 1.521, 6.228], [5.989, 6.615, 10.77], [3.06, 7.87, 9.509], [2.015, 1.169, 5.302], [6.984, 1.079, 8.392], [3.42, 5.94, 7.995], [9.509, 10.795, 8.869], [1.282, 9.965, 4.043], [6.496, 5.355, 3.96], [3.006, 10.948, 10.563], [9.255, 10.239, 4.118], [5.731, 2.981, 4.297], [10.778, 3.93, 2.466], [9.437, 2.885, 8.971], [0.763, 7.145, 4.138], [0.874, 5.816, 9.692], [4.333, 1.08, 8.482], [0.807, 9.873, 0.028], [3.333, 10.581, 2.298], [6.104, 10.05, 5.953], [11.041, 3.864, 11.062], [7.654, 3.889, 6.643], [0.118, 6.495, 1.326], [9.683, 9.403, 1.514], [3.271, 3.053, 6.367], [3.885, 1.75, 0.765], [7.749, 6.528, 6.351], [8.365, 5.248, 2.525], [0.097, 7.722, 6.865]], "Ta": [[7.194, 8.489, 6.718], [7.943, 3.226, 10.17], [3.672, 7.792, 7.697], [7.858, 11.074, 9.685], [1.796, 6.556, 2.596], [7.551, 7.624, 10.923], [8.145, 5.556, 8.004], [1.236, 2.409, 6.672], [2.695, 11.036, 8.756], [2.707, 9.676, 0.758], [6.856, 3.855, 2.549], [10.802, 4.27, 9.213], [8.107, 6.251, 4.322], [10.297, 3.504, 4.153], [5.658, 11.226, 7.527], [9.952, 0.244, 5.399], [0.951, 8.498, 5.43], [8.323, 9.152, 2.85], [5.65, 1.45, 0.49], [7.239, 2.502, 5.563], [2.147, 0.299, 3.545], [10.974, 8.382, 0.536], [4.068, 2.108, 4.924], [2.668, 5.949, 9.933]], "Zr": [[10.646, 9.2, 8.186], [9.802, 5.11, 0.963]]}}, "run_times": ["melt and quench on the learned potential PET-MAD-S 1.6 (with VASP's single points, to correct its pressure), 6 runs (100 to 101 atoms): 6,438 to 7,139 s each on 4 vCPUs (AMD EPYC).", "r²SCAN+rVV10 relaxation in VASP, 6 runs (100 to 101 atoms): 887 to 2,314 s each on 16 vCPUs (AMD EPYC, Intel Xeon).", "r²SCAN response to a field in VASP, 4 runs (100 to 101 atoms): 1,849 to 3,669 s each on 16 vCPUs (AMD EPYC).", "r²SCAN+rVV10 force constants in VASP, 4 runs (100 to 101 atoms): 506 to 1,088 s each on 16 vCPUs (AMD EPYC, Intel Xeon).", "r²SCAN+rVV10 elastic constants in VASP, 6 runs (100 to 101 atoms): 853 to 2,043 s each on 16 vCPUs (AMD EPYC, Intel Xeon).", "HSE06 levels in VASP, 4 runs (100 to 101 atoms): 364 to 469 s each on 16 vCPUs (AMD EPYC, Intel Xeon).", "r²SCAN optical spectrum in VASP, 4 runs (100 to 101 atoms): 883 to 1,044 s each on 16 vCPUs (AMD EPYC).", "r²SCAN response to a field in VASP (again, by damped steps, as the Born charges had missed their sum rule), 2 runs (100 atoms): 2,711 to 4,376 s each on 16 vCPUs (AMD EPYC, Intel Xeon)."]}